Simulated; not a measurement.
{"formula": "C4H4Li2O6", "space_group": "C222_1", "property": "second-order optical susceptibility", "method": {"name": "r²SCAN perturbation theory to third order, for the electrons at low frequency with the ions held, on the structure from r²SCAN+rVV10", "program": "The DFT code, with our own scripts for the figures over directions", "known_error": "In our tests on 17 crystals with gaps over 1.5 eV in r²SCAN, a main entry was typically 15% from the one measured with infrared light and at worst 3 times it, in NaNO₂, and small entries were far rougher."}, "notes": ["The response has local fields but no excitons, and keeps r²SCAN's own gap, which is about 5.0 eV on its k-mesh, though a mesh can miss the band edges.", "d is half of χ⁽²⁾, in Voigt's notation with x, y and z along a, b and c. Symmetry, and Kleinman's at low frequency, gives the entries that aren't listed, and all change sign in the inverted crystal.", "A powder's d is Kurtz and Perry's root mean square over orientations, which ignores phase matching. The largest d is a size, without its sign.", "Miller's ratio is the powder's d over the cube of the mean linear susceptibility.", "The groups that contain hydrogen are held in one orientation here. In a real crystal such groups often turn or are disordered, which can average their share of the effect away.", "The remaining notes are on the crystal's structure and ground state.", "Another structure of this formula may hold other molecules, as an isomer does, and then isn't a form of the same compound.", "The gap in r²SCAN+rVV10 is typically 20 to 30% too narrow, by our tests."], "caution": "The crystal's structure or ground state is in some doubt; see the notes after the results.", "structure": {"cell": {"a": 5.544, "b": 9.076, "c": 11.794}, "sites": [["Li", "8c", 0.0937, 0.2062, 0.0679], ["H", "8c", 0.0799, 0.4174, 0.8399], ["H", "8c", 0.1355, 0.077, 0.6475], ["C", "8c", 0.027, 0.4709, 0.1852], ["C", "8c", 0.2056, 0.4296, 0.3763], ["O", "8c", 0.119, 0.0163, 0.1345], ["O", "8c", 0.2097, 0.3113, 0.4321], ["O", "8c", 0.21, 0.369, 0.1556]], "relaxed_in": "r²SCAN+rVV10", "starting_structure": "a measured one from the Crystallography Open Database"}, "values": {"powder_d_pm_per_V": 0.08, "largest_d_with_pump_and_harmonic_polarised_alike_pm_per_V": 0.11, "light_polarised_for_that_d": "at θ = 55° from z and φ = 45° from x", "d_pm_per_V": {"d14": 0.1}, "refractive_indices_for_light_polarised": {"along a": 1.595, "along b": 1.52, "along c": 1.499}, "miller_ratio_pm_per_V": 0.033}, "ground_state": {"method": "r²SCAN+rVV10", "program": "dft", "energy_above_hull_meV_per_atom": 134, "magnetic_order": "none"}, "notes_on_the_results": {"notes": ["The remaining notes are on the crystal's structure and ground state.", "Another structure of this formula, a measured one (COD 4508049) in space group P2_1/c, lies 10 meV per atom below the crystal."]}, "run_times": {"this_property": ["r²SCAN DFPT Raman tensors and χ⁽²⁾ with their ground state (32 atoms, 18 k-points, 32-point k-mesh for the density and further k-points of its own for the field's response): 38 s on 16 vCPUs (Intel Xeon)."]}}